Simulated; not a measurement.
{"formula": "Sn2S3", "space_group": "Pnma", "property": "band gap under pressure", "method": {"name": "r²SCAN+rVV10, from cells of slightly less and more volume with the shape and atoms relaxed, at 0 K", "program": "dft", "known_error": "In our tests of r²SCAN on nine mostly stiff crystals without moments, the gap's dE/d ln V was on average 1.0 eV from the measured one and its dE/dP 7 meV per GPa, though a soft crystal's error per GPa can be many times that."}, "notes": ["Its molecules, chains or layers are only weakly bound to one another, so the modulus, and any slope per GPa, is rough.", "The slopes leave out spin–orbit coupling, which can change them."], "caution": "The crystal's structure or ground state is in some doubt; see the notes after the results.", "structure": {"cell": {"a": 8.974, "b": 3.758, "c": 14.083}, "sites": [["Sn", "4c", 0.0213, 0.25, 0.1683], ["Sn", "4c", 0.163, 0.25, 0.5517], ["S", "4c", 0.0199, 0.25, 0.3935], ["S", "4c", 0.1633, 0.25, 0.996], ["S", "4c", 0.2844, 0.25, 0.7122]], "relaxed_in": "r²SCAN+rVV10", "starting_structure": "a measured one from the Crystallography Open Database"}, "values": {"gap_slope_with_pressure_meV_per_GPa": -146, "gap_slope_with_log_volume_eV": 3.95, "least_direct_gap_slope_with_log_volume_eV": 4.0, "hydrostatic_bulk_modulus_GPa": 27.0}, "ground_state": {"method": "r²SCAN+rVV10", "program": "dft", "energy_above_hull_meV_per_atom": 0, "band_gap_eV": 0.82, "band_gap_with_spin_orbit_eV": 0.82, "magnetic_order": "none"}, "notes_on_the_results": {"notes": ["With 2% less and more volume (steps of 0.02 in ln V), and the shape and atoms relaxed, the pressure changes by +0.59 and −0.49 GPa, which is a bulk modulus of 27.0 GPa. Each 1% of volume changes a by 0.47%, b by 0.04% and c by 0.49%.", "The r²SCAN+rVV10 gap changes by −78 meV when squeezed and by +80 meV when stretched, so dE/d ln V is 3.95 eV and dE/dP is −146.0 meV per GPa.", "The least direct gap changes by −81 meV when squeezed and by +79 meV when stretched, so its dE/d ln V is 4.00 eV and its dE/dP is −147.9 meV per GPa.", "The remaining notes are on the crystal's structure and ground state.", "At its size, the gap in r²SCAN+rVV10 is typically 20 to 40% too narrow, by our tests, and can be under half the real one."]}, "run_times": {"this_property": ["r²SCAN+rVV10 relaxation in a fixed cell, 6 runs (20 atoms, 84 k-points): from 35 s (1 step) to 1.9 min (6 steps) on 16 vCPUs, summing to 7.2 min.", "r²SCAN+rVV10 single point with band energies, 3 runs (20 atoms, 48 k-points): from 20 s (bands at 29 k-points) to 29 s (bands at 49 k-points) on 16 vCPUs (AMD EPYC), summing to 77 s.", "Together these used 2.3 vCPU-hours."]}}